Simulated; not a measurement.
{"formula": "Y2Si2O7", "space_group": "P-1", "property": "surface energy and band edges", "of": {"face": "(0 1 0)", "termination": "O (out of 3 O), with O at 0.62 Å, 2 O (out of 3 O) at 1.02 Å and Si at 1.38 Å beneath it as cut"}, "method": {"name": "r²SCAN on a slab, with HSE06 for the band edges that are marked so", "program": "dft", "known_error": "In our tests on ten faces, ionisation energies were on average 0.4 eV off in HSE06 and 0.8 in r²SCAN, and up to 1.1 and 1.7 too low (MgO), and seven faces' affinities 0.3 and 0.4 eV off on average, and up to 0.9 and 1.2; the surface energy is untested."}, "notes": ["The band edges are the crystal's own, and leave out the face's states in the gap.", "The cut isn't flat, but goes round some atoms.", "The cut breaks 12.6 Y–O (2.28 to 2.40 Å) bonds per nm², for the two new faces together.", "The slab is bare and stoichiometric. A learned potential (PET-OMat) chose its cut and starting positions, from which r²SCAN relaxed it, with its middle held. A reconstruction may have been missed.", "The remaining notes are on the crystal's structure and ground state.", "A real form can lie above another if it is made at high pressure or temperature. DFT can also misrank two forms, as r²SCAN puts rutile above anatase, and hcp Co above bcc.", "The gap in r²SCAN is typically 20 to 30% too narrow, by our tests."], "caution": "Some of these results are doubtful; see the notes after them.", "values": {"surface_energy_J_per_m2": 0.94, "ionisation_energy_eV": 7.57, "electron_affinity_eV": 2.11, "ionisation_energy_hse06_eV": 8.39, "electron_affinity_hse06_eV": 1.85, "gap_at_face_eV": 4.64, "filled_surface_states_above_valence_top_eV": 0.36, "empty_surface_states_below_conduction_bottom_eV": 0.46, "tensile_surface_stress_averaged_over_directions_N_per_m": 1.8, "outer_atoms_move_out_from_slab_middle_A": {"O": -0.73}}, "structure": {"cell": {"a": 6.608, "b": 6.637, "c": 12.031, "alpha": 94.32, "beta": 91.03, "gamma": 91.83}, "sites": [["Y", "2i", 0.0496, 0.328, 0.1155], ["Y", "2i", 0.1168, 0.0909, 0.3584], ["Y", "2i", 0.3278, 0.8264, 0.1086], ["Y", "2i", 0.3693, 0.219, 0.6332], ["Si", "2i", 0.1442, 0.6262, 0.3808], ["Si", "2i", 0.1549, 0.1486, 0.8844], ["Si", "2i", 0.3775, 0.7251, 0.5947], ["Si", "2i", 0.4882, 0.6659, 0.8247], ["O", "2i", -0.0001, 0.6671, 0.0816], ["O", "2i", 0.0026, 0.9858, 0.8145], ["O", "2i", 0.0372, 0.2283, 0.5753], ["O", "2i", 0.0738, 0.4176, 0.3122], ["O", "2i", 0.2274, 0.9041, 0.6233], ["O", "2i", 0.2318, 0.0841, 0.0041], ["O", "2i", 0.288, 0.7811, 0.3136], ["O", "2i", 0.2863, 0.5741, 0.4897], ["O", "2i", 0.3003, 0.7058, 0.9057], ["O", "2i", 0.3478, 0.212, 0.8141], ["O", "2i", 0.3548, 0.488, 0.1261], ["O", "2i", 0.3823, 0.1373, 0.2114], ["O", "2i", 0.402, 0.569, 0.6947], ["O", "2i", 0.4142, 0.1732, 0.447]], "relaxed_in": "r²SCAN", "starting_structure": "a measured one from the Crystallography Open Database", "slab": {"atoms": 132, "thickness_A": 19.8, "surface_cell": {"a": 6.61, "b": 12.03, "gamma": 89.0}}}, "ground_state": {"method": "r²SCAN", "program": "dft", "energy_above_hull_meV_per_atom": 7, "magnetic_order": "none"}, "notes_on_the_results": {"notes": ["Relaxing moves O atoms by up to 1.3 Å, so the values are of a face that has rearranged, and may no longer end as it was cut.", "The remaining notes are on the crystal's structure and ground state.", "The crystal lies 7 meV per atom above another structure of this formula, a measured one (COD 2013549) in space group C2/m."]}, "run_times": {"this_property": ["The learned potential PET-OMat, first guess at the structure, which DFT may not use (44 atoms): 21 s on 4 vCPUs (AMD EPYC).", "The learned potential PET-OMat, screening and relaxations of candidate slabs, 4 runs: from 5.2 min (at most 128 atoms, 1 face) to 19 min (at most 200 atoms, 6 faces) on 16 vCPUs (AMD EPYC), summing to 49 min.", "r²SCAN relaxation in a fixed cell, 10 runs (cell with vacuum): from 21 s (44 atoms, 9 k-points, 6 steps) to 76 s (132 atoms, 6 k-points, 7 steps) on 16 vCPUs (AMD EPYC), summing to 8.0 min.", "r²SCAN single point, 17 runs: from 13 s (88 atoms, 2 k-points, cell with vacuum) to 76 s (132 atoms, 8 k-points, cell with vacuum) on 16 vCPUs, summing to 9.6 min.", "r²SCAN single point, 2 runs (44 atoms, 4 k-points, cell with vacuum): 25 to 27 s each on 4 vCPUs (AMD EPYC).", "r²SCAN single point with band energies, 7 runs: from 7 s (44 atoms, 12 k-points, bands at 1 k-point) to 2.1 min (132 atoms, 8 k-points, bands at 17 k-points, cell with vacuum) on 16 vCPUs (AMD EPYC), summing to 8.2 min.", "HSE06 single point with band energies (44 atoms, 12 k-points, bands at 1 k-point): 36 s on 16 vCPUs (AMD EPYC).", "HSE06 single point, 5 runs (cell with vacuum): from 33 s (44 atoms, 4 k-points) to 66 s (88 atoms, 2 k-points) on 16 vCPUs, summing to 4.4 min.", "Together these used 21 vCPU-hours.", "These runs were for 5 cuts of its faces together."]}}